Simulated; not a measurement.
{"series": "Metals through monolayer h-BN with a six-atom hole (one ring) whose 6 rim atoms each carry one H", "what_changes": "the metal", "about": "These values are gathered from the members' own records, and the series may have further members that aren't given here. A pair of members is compared in the methods that have both. The methods disagree on it if two put it in opposite orders, each by more than any stated margin, and it's otherwise too close to tell if one is within that margin. Signs are counted likewise. A percentage is null where the mean size is within the margin. Agreement between methods doesn't show that they're right.", "quantities": [{"quantity": "the barrier for one neutral atom to pass through, from where it lands on the upper face (0 where it falls into the opening; a low one can hide a deep trap, as it leaves out the energy to get away), in eV", "methods_and_checks": ["Plane-wave PAW DFT in our DFT code, on a neutral, free-standing sheet. r²SCAN+rVV10 (in TaS₂ and NbS₂, rev-vdW-DF2) relaxed the minima and paths, which the learned potential PET-MAD-S 1.6 proposed, and the other functionals are single points at its structures. The barriers are unchecked, as we found no measured one for a metal's passage through a known opening. Against related measurements, mostly on supported sheets or bulk crystals, r²SCAN+rVV10 missed two of our marks. Taking a top under the free atom's energy plus 0.3 eV as passable, it gave 4 of 5 reported outcomes (3 of them inferred with DFT's help), but not the only one that was blocked, Au at bilayer silica. For K on graphene it gave a binding 46% (0.46 eV) stronger, and a height just over 7% lower, than those on graphite, against marks of 25% and 7%. It met our marks on 6 bond lengths in graphene's holes (1.2% off on average; 4 are EXAFS fits of N-doped carbon powders) and on adatoms' sites and magnetism (5 of 6 right, but not Co's site). The search can miss a lower path or minimum. A second one, with other random starts and twice the effort, moved 5 of 58 random cases' barriers by over 0.1 eV: one down by 0.4 eV (53%), and four up by 8 to 14%. Another learned potential led DFT to a barrier over 0.1 eV lower in 2 of 27 (by 4 to 5%), and to such a deeper minimum in 1 of 28 (by 7% of its binding). Cells about twice as large moved 10 barriers by 0.05 eV on average (1.5% of their mean, but 45% of the smallest), and their binding energies by up to 7%, though the cases that depend most on the k-mesh weren't among them. In 4 cases VASP, on the same structures, differed by up to 0.02 eV in the barrier (at most 8%) and up to 0.13 eV in the binding energy (29% of that one)."], "members": [{"member": "Li", "r²SCAN+rVV10": 0.49, "HSE06+rVV10": 0.59, "rev-vdW-DF2": 0.47, "RPBE": 0.39}, {"member": "Na", "r²SCAN+rVV10": 1.12, "HSE06+rVV10": 1.33, "rev-vdW-DF2": 1.17, "RPBE": 1.11}, {"member": "Mg", "r²SCAN+rVV10": 1.9, "HSE06+rVV10": 2.07, "rev-vdW-DF2": 1.91, "RPBE": 1.86}, {"member": "Al", "r²SCAN+rVV10": 1.0, "HSE06+rVV10": 1.09, "rev-vdW-DF2": 1.04, "RPBE": 0.91}, {"member": "K", "r²SCAN+rVV10": 1.63, "HSE06+rVV10": 1.84, "rev-vdW-DF2": 1.7, "RPBE": 1.65}, {"member": "Ca", "r²SCAN+rVV10": 1.43, "HSE06+rVV10": 1.85, "rev-vdW-DF2": 1.47, "RPBE": 1.47}, {"member": "Sc", "r²SCAN+rVV10": 0.55, "HSE06+rVV10": 0.69, "rev-vdW-DF2": 0.51, "RPBE": 0.43}, {"member": "Ti", "note": "In r²SCAN+rVV10 the cell's moment is 4 μB at the upper landing and 2 at the top, so the barrier assumes that the spin changes freely on the way. One end of the highest band was in another electronic state than its minimum, and 0.19 eV from it.", "r²SCAN+rVV10": 0.64, "HSE06+rVV10": 0.71, "rev-vdW-DF2": 0.31, "RPBE": 0.36}, {"member": "V", "r²SCAN+rVV10": 0.58, "HSE06+rVV10": 0.6, "rev-vdW-DF2": 0.55, "RPBE": 0.52}, {"member": "Cr", "r²SCAN+rVV10": 1.05, "HSE06+rVV10": 1.18, "rev-vdW-DF2": 0.88, "RPBE": 1.01}, {"member": "Mn", "r²SCAN+rVV10": 1.28, "HSE06+rVV10": 1.87, "rev-vdW-DF2": 1.23, "RPBE": 1.31}, {"member": "Fe", "note": "In r²SCAN+rVV10 the cell's moment is 4 μB at the upper landing and 2 at the top, so the barrier assumes that the spin changes freely on the way.", "r²SCAN+rVV10": 0.71, "HSE06+rVV10": 1.02, "rev-vdW-DF2": 0.22, "RPBE": 0.37}, {"member": "Co", "note": "A negative barrier means that those single points put the top's structure under the landing's, so that they show no barrier at that structure. In r²SCAN+rVV10 the cell's moment is 3 μB at the upper landing and 1 at the top, so the barrier assumes that the spin changes freely on the way.", "r²SCAN+rVV10": 0.55, "HSE06+rVV10": 0.82, "rev-vdW-DF2": -0.11, "RPBE": 0.12}, {"member": "Ni", "note": "In r²SCAN+rVV10 the opening holds the atom 0.9 eV more tightly than the perfect sheet does, so getting away costs more than passing. At the landing from above the guest has pulled one of the sheet's atoms from its place, so the opening has changed.", "r²SCAN+rVV10": 0.65, "HSE06+rVV10": 0.59, "rev-vdW-DF2": 0.57, "RPBE": 0.52}, {"member": "Cu", "r²SCAN+rVV10": 0.61, "HSE06+rVV10": 0.69, "rev-vdW-DF2": 0.55, "RPBE": 0.57}, {"member": "Zn", "r²SCAN+rVV10": 1.47, "HSE06+rVV10": 1.67, "rev-vdW-DF2": 1.5, "RPBE": 1.55}, {"member": "Ga", "r²SCAN+rVV10": 1.02, "HSE06+rVV10": 1.14, "rev-vdW-DF2": 1.04, "RPBE": 0.98}, {"member": "Sr", "r²SCAN+rVV10": 1.42, "HSE06+rVV10": 1.82, "rev-vdW-DF2": 1.81, "RPBE": 1.75}, {"member": "Y", "note": "In r²SCAN+rVV10 the cell's moment is 1 μB at the upper landing and 3 at the top, so the barrier assumes that the spin changes freely on the way.", "r²SCAN+rVV10": 0.59, "HSE06+rVV10": 0.76, "rev-vdW-DF2": 0.76, "RPBE": 0.61}, {"member": "Zr", "r²SCAN+rVV10": 0.27, "HSE06+rVV10": 0.31, "rev-vdW-DF2": 0.24, "RPBE": 0.2}, {"member": "Nb", "r²SCAN+rVV10": 0.51, "HSE06+rVV10": 0.6, "rev-vdW-DF2": 0.49, "RPBE": 0.44}, {"member": "Mo", "note": "A trap lies on the path, out of which the atom has to climb about 2.2 eV in r²SCAN+rVV10, more than the barrier from above. In r²SCAN+rVV10 the cell's moment is 6 μB at the upper landing and 2 at the top, so the barrier assumes that the spin changes freely on the way. The top is a crossing of two electronic states, and not a smooth saddle. Other functionals would put that crossing elsewhere, so their single points there are probably too low.", "r²SCAN+rVV10": 0.79, "HSE06+rVV10": 0.8, "rev-vdW-DF2": 0.26, "RPBE": 0.6}, {"member": "Ru", "note": "A trap lies on the path, out of which the atom has to climb about 1.5 eV in r²SCAN+rVV10, more than the barrier from above. In r²SCAN+rVV10 the opening holds the atom 0.8 eV more tightly than the perfect sheet does, so getting away costs more than passing. 2 of the proposed minima didn't relax in DFT, and could be lower. At the landing from above the guest has pulled one of the sheet's atoms from its place, so the opening has changed.", "r²SCAN+rVV10": 0.38, "HSE06+rVV10": 0.43, "rev-vdW-DF2": 0.37, "RPBE": 0.36}, {"member": "Rh", "note": "A trap lies on the path, out of which the atom has to climb about 0.9 eV in r²SCAN+rVV10, more than the barrier from above. In r²SCAN+rVV10 the opening holds the atom 1.0 eV more tightly than the perfect sheet does, so getting away costs more than passing.", "r²SCAN+rVV10": 0.31, "HSE06+rVV10": 0.28, "rev-vdW-DF2": 0.27, "RPBE": 0.26}, {"member": "Pd", "note": "In r²SCAN+rVV10 the opening holds the atom 0.3 eV more tightly than the perfect sheet does, so getting away costs more than passing.", "r²SCAN+rVV10": 0.02, "HSE06+rVV10": 0.03, "rev-vdW-DF2": 0.02, "RPBE": 0.03}, {"member": "Ag", "r²SCAN+rVV10": 0.87, "HSE06+rVV10": 1.06, "rev-vdW-DF2": 0.86, "RPBE": 0.96}, {"member": "Cd", "r²SCAN+rVV10": 1.87, "HSE06+rVV10": 2.07, "rev-vdW-DF2": 1.89, "RPBE": 1.97}, {"member": "In", "r²SCAN+rVV10": 1.42, "HSE06+rVV10": 1.54, "rev-vdW-DF2": 1.42, "RPBE": 1.43}, {"member": "Sn", "note": "In r²SCAN+rVV10 the cell's moment is 2 μB at the upper landing and 0 at the top, so the barrier assumes that the spin changes freely on the way.", "r²SCAN+rVV10": 1.1, "HSE06+rVV10": 1.13, "rev-vdW-DF2": 0.92, "RPBE": 1.0}, {"member": "Sb", "note": "In r²SCAN+rVV10 the cell's moment is 3 μB at the upper landing and 1 at the top, so the barrier assumes that the spin changes freely on the way.", "r²SCAN+rVV10": 1.89, "HSE06+rVV10": 1.85, "rev-vdW-DF2": 1.58, "RPBE": 1.83}, {"member": "Cs", "r²SCAN+rVV10": 2.63, "HSE06+rVV10": 2.81, "rev-vdW-DF2": 2.64, "RPBE": 2.6}, {"member": "Hf", "note": "A trap lies on the path, out of which the atom has to climb about 1.1 eV in r²SCAN+rVV10, more than the barrier from above. In r²SCAN+rVV10 the cell's moment is 0 μB at the upper landing and 2 at the top, so the barrier assumes that the spin changes freely on the way.", "r²SCAN+rVV10": 0.32, "HSE06+rVV10": 0.44, "rev-vdW-DF2": 0.38, "RPBE": 0.3}, {"member": "Ta", "note": "A trap lies on the path, out of which the atom has to climb about 0.5 eV in r²SCAN+rVV10, more than the barrier from above. In r²SCAN+rVV10 the opening holds the atom 0.9 eV more tightly than the perfect sheet does, so getting away costs more than passing.", "r²SCAN+rVV10": 0.08, "HSE06+rVV10": 0.08, "rev-vdW-DF2": 0.1, "RPBE": 0.12}, {"member": "W", "note": "A trap lies on the path, out of which the atom has to climb about 3.1 eV in r²SCAN+rVV10, more than the barrier from above. In r²SCAN+rVV10 the cell's moment is 6 μB at the upper landing and 4 at the top, so the barrier assumes that the spin changes freely on the way. The top is a crossing of two electronic states, and not a smooth saddle. Other functionals would put that crossing elsewhere, so their single points there are probably too low.", "r²SCAN+rVV10": 0.28, "HSE06+rVV10": 0.28, "rev-vdW-DF2": 0.07, "RPBE": 0.22}, {"member": "Re", "note": "A trap lies on the path, out of which the atom has to climb about 2.7 eV in r²SCAN+rVV10, more than the barrier from above. A negative barrier means that those single points put the top's structure under the landing's, so that they show no barrier at that structure. The highest band stopped early, with forces of up to 0.04 eV/Å, though its top had settled.", "r²SCAN+rVV10": 0.24, "HSE06+rVV10": 0.25, "rev-vdW-DF2": -0.06, "RPBE": 0.11}, {"member": "Ir", "note": "A trap lies on the path, out of which the atom has to climb about 2.3 eV in r²SCAN+rVV10, more than the barrier from above. A negative barrier means that those single points put the top's structure under the landing's, so that they show no barrier at that structure. In r²SCAN+rVV10 the cell's moment is 3 μB at the upper landing and 1 at the top, so the barrier assumes that the spin changes freely on the way. In r²SCAN+rVV10 the opening holds the atom 0.3 eV more tightly than the perfect sheet does, so getting away costs more than passing. The top is a crossing of two electronic states, and not a smooth saddle. Other functionals would put that crossing elsewhere, so their single points there are probably too low.", "r²SCAN+rVV10": 0.01, "HSE06+rVV10": -0.1, "rev-vdW-DF2": -0.25, "RPBE": -0.21}, {"member": "Pt", "note": "A trap lies on the path, out of which the atom has to climb about 2.4 eV in r²SCAN+rVV10, more than the barrier from above. The highest hop stays outside the sheet, on one face, so the crossing itself is easier than the barrier.", "r²SCAN+rVV10": 0.57, "HSE06+rVV10": 0.61, "rev-vdW-DF2": 0.56, "RPBE": 0.55}, {"member": "Au", "r²SCAN+rVV10": 0.72, "HSE06+rVV10": 0.84, "rev-vdW-DF2": 0.66, "RPBE": 0.75}, {"member": "Pb", "note": "In r²SCAN+rVV10 the cell's moment is 2 μB at the upper landing and 0 at the top, so the barrier assumes that the spin changes freely on the way.", "r²SCAN+rVV10": 1.32, "HSE06+rVV10": 1.34, "rev-vdW-DF2": 1.09, "RPBE": 1.29}, {"member": "Bi", "note": "In r²SCAN+rVV10 the cell's moment is 3 μB at the upper landing and 1 at the top, so the barrier assumes that the spin changes freely on the way.", "r²SCAN+rVV10": 2.12, "HSE06+rVV10": 2.05, "rev-vdW-DF2": 1.73, "RPBE": 1.95}], "agreement": {"margin": 0.1, "all methods": {"on_each_member's_sign": {"agree": 34, "disagree": 1, "too_close_to_tell": 5}, "on_each_pair's_order": {"agree": 611, "disagree": 49, "too_close_to_tell": 120}}, "HSE06+rVV10 against r²SCAN+rVV10": {"on_each_member's_sign": {"agree": 37, "disagree": 0, "too_close_to_tell": 3}, "on_each_pair's_order": {"agree": 667, "disagree": 2, "too_close_to_tell": 111}, "mean_difference": 0.116, "mean_absolute_difference_as_percent_of_the_mean_size": 14.4, "mean_absolute_difference_in_changes_between_members_as_percent_of_their_mean_size": 21.7}, "rev-vdW-DF2 against r²SCAN+rVV10": {"on_each_member's_sign": {"agree": 34, "disagree": 1, "too_close_to_tell": 5}, "on_each_pair's_order": {"agree": 629, "disagree": 33, "too_close_to_tell": 118}, "mean_difference": -0.0897, "mean_absolute_difference_as_percent_of_the_mean_size": 15.0, "mean_absolute_difference_in_changes_between_members_as_percent_of_their_mean_size": 29.4}, "RPBE against r²SCAN+rVV10": {"on_each_member's_sign": {"agree": 37, "disagree": 0, "too_close_to_tell": 3}, "on_each_pair's_order": {"agree": 650, "disagree": 6, "too_close_to_tell": 124}, "mean_difference": -0.054, "mean_absolute_difference_as_percent_of_the_mean_size": 10.3, "mean_absolute_difference_in_changes_between_members_as_percent_of_their_mean_size": 18.8}}}, {"quantity": "the atom's binding energy in the deepest minimum that was found at the opening with the sheet's atoms in their places, from the free atom (positive where it binds), in eV", "methods_and_checks": ["Plane-wave PAW DFT in our DFT code, on a neutral, free-standing sheet. r²SCAN+rVV10 (in TaS₂ and NbS₂, rev-vdW-DF2) relaxed the minima and paths, which the learned potential PET-MAD-S 1.6 proposed, and the other functionals are single points at its structures. The barriers are unchecked, as we found no measured one for a metal's passage through a known opening. Against related measurements, mostly on supported sheets or bulk crystals, r²SCAN+rVV10 missed two of our marks. Taking a top under the free atom's energy plus 0.3 eV as passable, it gave 4 of 5 reported outcomes (3 of them inferred with DFT's help), but not the only one that was blocked, Au at bilayer silica. For K on graphene it gave a binding 46% (0.46 eV) stronger, and a height just over 7% lower, than those on graphite, against marks of 25% and 7%. It met our marks on 6 bond lengths in graphene's holes (1.2% off on average; 4 are EXAFS fits of N-doped carbon powders) and on adatoms' sites and magnetism (5 of 6 right, but not Co's site). The search can miss a lower path or minimum. A second one, with other random starts and twice the effort, moved 5 of 58 random cases' barriers by over 0.1 eV: one down by 0.4 eV (53%), and four up by 8 to 14%. Another learned potential led DFT to a barrier over 0.1 eV lower in 2 of 27 (by 4 to 5%), and to such a deeper minimum in 1 of 28 (by 7% of its binding). Cells about twice as large moved 10 barriers by 0.05 eV on average (1.5% of their mean, but 45% of the smallest), and their binding energies by up to 7%, though the cases that depend most on the k-mesh weren't among them. In 4 cases VASP, on the same structures, differed by up to 0.02 eV in the barrier (at most 8%) and up to 0.13 eV in the binding energy (29% of that one)."], "members": [{"member": "Li", "r²SCAN+rVV10": 0.28, "HSE06+rVV10": 0.22, "rev-vdW-DF2": 0.3, "RPBE": 0.06}, {"member": "Na", "r²SCAN+rVV10": 0.17, "HSE06+rVV10": 0.15, "rev-vdW-DF2": 0.16, "RPBE": -0.01}, {"member": "Mg", "r²SCAN+rVV10": 0.16, "HSE06+rVV10": 0.17, "rev-vdW-DF2": 0.15, "RPBE": -0.06}, {"member": "Al", "r²SCAN+rVV10": 0.66, "HSE06+rVV10": 0.65, "rev-vdW-DF2": 0.65, "RPBE": 0.28}, {"member": "K", "r²SCAN+rVV10": 0.23, "HSE06+rVV10": 0.2, "rev-vdW-DF2": 0.24, "RPBE": -0.05}, {"member": "Ca", "r²SCAN+rVV10": 0.26, "HSE06+rVV10": 0.19, "rev-vdW-DF2": 0.21, "RPBE": -0.18}, {"member": "Sc", "r²SCAN+rVV10": 0.82, "HSE06+rVV10": 0.52, "rev-vdW-DF2": 0.78, "RPBE": 0.22}, {"member": "Ti", "note": "One end of the highest band was in another electronic state than its minimum, and 0.19 eV from it.", "r²SCAN+rVV10": 0.9, "HSE06+rVV10": 0.73, "rev-vdW-DF2": 0.94, "RPBE": 0.48}, {"member": "V", "r²SCAN+rVV10": 0.81, "HSE06+rVV10": 0.52, "rev-vdW-DF2": 0.78, "RPBE": 0.3}, {"member": "Cr", "r²SCAN+rVV10": 0.32, "HSE06+rVV10": 0.23, "rev-vdW-DF2": 0.3, "RPBE": -0.05}, {"member": "Mn", "r²SCAN+rVV10": 0.19, "HSE06+rVV10": 0.19, "rev-vdW-DF2": 0.15, "RPBE": -0.09}, {"member": "Fe", "r²SCAN+rVV10": 0.71, "HSE06+rVV10": 0.18, "rev-vdW-DF2": 0.56, "RPBE": 0.11}, {"member": "Co", "r²SCAN+rVV10": 0.93, "HSE06+rVV10": 0.4, "rev-vdW-DF2": 0.73, "RPBE": 0.27}, {"member": "Ni", "note": "At the landing from above the guest has pulled one of the sheet's atoms from its place, so the opening has changed.", "r²SCAN+rVV10": 1.56, "HSE06+rVV10": 0.77, "rev-vdW-DF2": 1.82, "RPBE": 1.16}, {"member": "Cu", "r²SCAN+rVV10": 0.65, "HSE06+rVV10": 0.3, "rev-vdW-DF2": 0.41, "RPBE": 0.0}, {"member": "Zn", "r²SCAN+rVV10": 0.16, "HSE06+rVV10": 0.15, "rev-vdW-DF2": 0.11, "RPBE": -0.12}, {"member": "Ga", "r²SCAN+rVV10": 0.62, "HSE06+rVV10": 0.56, "rev-vdW-DF2": 0.58, "RPBE": 0.17}, {"member": "Sr", "r²SCAN+rVV10": 0.27, "HSE06+rVV10": 0.23, "rev-vdW-DF2": 0.22, "RPBE": -0.18}, {"member": "Y", "r²SCAN+rVV10": 1.03, "HSE06+rVV10": 0.88, "rev-vdW-DF2": 1.01, "RPBE": 0.36}, {"member": "Zr", "r²SCAN+rVV10": 1.25, "HSE06+rVV10": 1.29, "rev-vdW-DF2": 1.56, "RPBE": 0.9}, {"member": "Nb", "r²SCAN+rVV10": 1.32, "HSE06+rVV10": 1.27, "rev-vdW-DF2": 1.62, "RPBE": 0.93}, {"member": "Mo", "note": "In r²SCAN+rVV10 a minimum with an atom of the sheet out of its place lies 1.44 eV deeper. The top is a crossing of two electronic states, and not a smooth saddle. Other functionals would put that crossing elsewhere, so their single points there are probably too low.", "r²SCAN+rVV10": 0.32, "HSE06+rVV10": 0.28, "rev-vdW-DF2": 0.33, "RPBE": -0.08}, {"member": "Ru", "note": "In r²SCAN+rVV10 a minimum with an atom of the sheet out of its place lies 1.16 eV deeper. 2 of the proposed minima didn't relax in DFT, and could be lower. At the landing from above the guest has pulled one of the sheet's atoms from its place, so the opening has changed.", "r²SCAN+rVV10": 1.74, "HSE06+rVV10": 1.4, "rev-vdW-DF2": 2.19, "RPBE": 1.31}, {"member": "Rh", "r²SCAN+rVV10": 2.04, "HSE06+rVV10": 1.7, "rev-vdW-DF2": 2.29, "RPBE": 1.51}, {"member": "Pd", "r²SCAN+rVV10": 1.64, "HSE06+rVV10": 1.16, "rev-vdW-DF2": 1.35, "RPBE": 0.64}, {"member": "Ag", "r²SCAN+rVV10": 0.37, "HSE06+rVV10": 0.21, "rev-vdW-DF2": 0.22, "RPBE": -0.19}, {"member": "Cd", "r²SCAN+rVV10": 0.19, "HSE06+rVV10": 0.17, "rev-vdW-DF2": 0.12, "RPBE": -0.14}, {"member": "In", "r²SCAN+rVV10": 0.53, "HSE06+rVV10": 0.48, "rev-vdW-DF2": 0.5, "RPBE": 0.05}, {"member": "Sn", "r²SCAN+rVV10": 0.69, "HSE06+rVV10": 0.64, "rev-vdW-DF2": 0.63, "RPBE": 0.18}, {"member": "Sb", "note": "In r²SCAN+rVV10 a minimum with an atom of the sheet out of its place lies 0.18 eV deeper.", "r²SCAN+rVV10": 0.2, "HSE06+rVV10": 0.2, "rev-vdW-DF2": 0.2, "RPBE": -0.11}, {"member": "Cs", "r²SCAN+rVV10": 0.28, "HSE06+rVV10": 0.26, "rev-vdW-DF2": 0.3, "RPBE": -0.06}, {"member": "Hf", "note": "In r²SCAN+rVV10 a minimum with an atom of the sheet out of its place lies 0.77 eV deeper.", "r²SCAN+rVV10": 1.22, "HSE06+rVV10": 1.1, "rev-vdW-DF2": 1.14, "RPBE": 0.51}, {"member": "Ta", "note": "In r²SCAN+rVV10 a minimum with an atom of the sheet out of its place lies 0.16 eV deeper.", "r²SCAN+rVV10": 1.66, "HSE06+rVV10": 1.43, "rev-vdW-DF2": 1.55, "RPBE": 0.98}, {"member": "W", "note": "In r²SCAN+rVV10 a minimum with an atom of the sheet out of its place lies 2.77 eV deeper. The top is a crossing of two electronic states, and not a smooth saddle. Other functionals would put that crossing elsewhere, so their single points there are probably too low.", "r²SCAN+rVV10": 0.48, "HSE06+rVV10": 0.42, "rev-vdW-DF2": 0.47, "RPBE": 0.01}, {"member": "Re", "note": "In r²SCAN+rVV10 a minimum with an atom of the sheet out of its place lies 2.51 eV deeper. The highest band stopped early, with forces of up to 0.04 eV/Å, though its top had settled.", "r²SCAN+rVV10": 0.45, "HSE06+rVV10": 0.14, "rev-vdW-DF2": 0.09, "RPBE": -0.35}, {"member": "Ir", "note": "In r²SCAN+rVV10 a minimum with an atom of the sheet out of its place lies 2.34 eV deeper. The top is a crossing of two electronic states, and not a smooth saddle. Other functionals would put that crossing elsewhere, so their single points there are probably too low.", "r²SCAN+rVV10": 1.38, "HSE06+rVV10": 1.14, "rev-vdW-DF2": 1.31, "RPBE": 0.64}, {"member": "Pt", "note": "In r²SCAN+rVV10 a minimum with an atom of the sheet out of its place lies 1.88 eV deeper.", "r²SCAN+rVV10": 1.89, "HSE06+rVV10": 1.72, "rev-vdW-DF2": 1.98, "RPBE": 1.31}, {"member": "Au", "r²SCAN+rVV10": 0.69, "HSE06+rVV10": 0.41, "rev-vdW-DF2": 0.47, "RPBE": -0.06}, {"member": "Pb", "r²SCAN+rVV10": 0.64, "HSE06+rVV10": 0.6, "rev-vdW-DF2": 0.6, "RPBE": 0.14}, {"member": "Bi", "r²SCAN+rVV10": 0.22, "HSE06+rVV10": 0.22, "rev-vdW-DF2": 0.21, "RPBE": -0.11}], "agreement": {"margin": 0.1, "all methods": {"on_each_member's_sign": {"agree": 20, "disagree": 8, "too_close_to_tell": 12}, "on_each_pair's_order": {"agree": 515, "disagree": 48, "too_close_to_tell": 217}}, "HSE06+rVV10 against r²SCAN+rVV10": {"on_each_member's_sign": {"agree": 40, "disagree": 0}, "on_each_pair's_order": {"agree": 558, "disagree": 24, "too_close_to_tell": 198}, "mean_difference": -0.161, "mean_absolute_difference_as_percent_of_the_mean_size": 21.9, "mean_absolute_difference_in_changes_between_members_as_percent_of_their_mean_size": 31.8}, "rev-vdW-DF2 against r²SCAN+rVV10": {"on_each_member's_sign": {"agree": 39, "disagree": 0, "too_close_to_tell": 1}, "on_each_pair's_order": {"agree": 618, "disagree": 13, "too_close_to_tell": 149}, "mean_difference": -0.0175, "mean_absolute_difference_as_percent_of_the_mean_size": 14.1, "mean_absolute_difference_in_changes_between_members_as_percent_of_their_mean_size": 26.6}, "RPBE against r²SCAN+rVV10": {"on_each_member's_sign": {"agree": 20, "disagree": 8, "too_close_to_tell": 12}, "on_each_pair's_order": {"agree": 560, "disagree": 24, "too_close_to_tell": 196}, "mean_difference": -0.481, "mean_absolute_difference_as_percent_of_the_mean_size": 64.3, "mean_absolute_difference_in_changes_between_members_as_percent_of_their_mean_size": 33.3}}}]}